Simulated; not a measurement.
{"formula": "SrBi2O4", "space_group": "I4_1", "property": "lattice thermal conductivity", "of": {"temperature_K": 600}, "method": {"name": "the phonons' Boltzmann equation with three-phonon, four-phonon and isotope scattering, and wave-like tunnelling between branches, on forces from r²SCAN", "program": "The DFT code, phono3py 4.13 and FourPhonon 1.3, with our own scripts for the force constants", "known_error": "In our tests near 300 K, some in PBEsol, crystals that were too anharmonic for this method or had imaginary modes came out at 0.3 to 4 times the measured value."}, "notes": ["The crystal is taken as perfectly ordered, and any mixing of its elements on one kind of site, as in a solid solution, would usually lower the conductivity, and greatly if their masses differ widely.", "Wavevectors q are in the reciprocal axes of the conventional cell.", "The vibrations are calculated without spin–orbit coupling, which can shift them with such heavy atoms.", "The remaining notes are on the crystal's structure and ground state.", "With spin–orbit coupling a gap in r²SCAN is usually too narrow, so it needn't be nearer the real one than the gap without."], "caution": "Some of these results are doubtful; see the notes after them.", "structure": {"cell": {"a": 6.901, "c": 11.013}, "sites": [["Sr", "4a", 0, 0, 0], ["Bi", "8b", 0.0454, 0.2527, 0.621], ["O", "8b", -0.0065, 0.295, 0.862], ["O", "8b", 0.142, 0.3278, 0.4376]], "relaxed_in": "r²SCAN", "starting_structure": "a calculated one from the Alexandria database"}, "values": {"conductivity_W_per_m_K": null}, "ground_state": {"method": "r²SCAN", "program": "dft", "energy_above_hull_meV_per_atom": 113, "magnetic_order": "none"}, "notes_on_the_results": {"notes": ["The conductivity isn't settled, since at 600 K the calculated widths of its phonons are on average 22.2% of their frequencies, counting none as over 100%, and we trust this perturbation theory only up to 8%. The fitted force constants give no imaginary phonon.", "The solution itself came to 0.71 W/(m K), as a mean over directions. That and the figures below may be far off, and count as no values. In our tests, crystals that were too anharmonic mostly came out at 0.4 to 0.9 times their measured conductivities, but CuI at 4 times. The force constants were fitted to the forces in 100 randomly displaced supercells, with Born charges found by perturbation theory with r²SCAN.", "By direction, the solution came to 0.68 W/(m K) in the plane of a and b, and 0.78 along c.", "The heat capacity is 2.13 MJ/(m³ K). In displacements as large as classical thermal motion's, the cubic forces are 25% of the harmonic ones. The strongest bonds set that figure, which says little of a loosely held atom. Over all the modes, most of which carry little heat, the phonons' widths are on average 22.2% of their frequencies. Four-phonon collisions make 26% of the scattering of those that carry the heat.", "Half of the heat is carried by phonons below 31 cm⁻¹, and nine tenths below 428, in a spectrum that reaches 571. Half is carried by free paths of over 2.2 nm, in modes that hold 0.97% of the heat capacity. Half is carried by phonons that are faster than 1.5 km/s, and half by those that live longer than 1.3 ps. These medians follow whichever modes still carry the heat, so more scattering can raise them.", "By frequency, in steps of 100 cm⁻¹ from zero, the shares of the heat are 75, 8, 3, 4, 4 and 6%. By branch, counted from the lowest at each wavevector, the first 6 carry 14, 28, 24, 2, 2 and 1%, and the other 36 together 28%.", "These are the 8 modes with the largest shares of the heat on this mesh of 490 wavevectors, each with its number of equivalent wavevectors, its frequency, speed and lifetime, and their joint share: branch 3 at q = (1/7, 0, 1/5), ×8, 28 cm⁻¹, 2.9 km/s, 3.4 ps, 6.3%; branch 3 at q = (1/7, 0, 0), ×4, 21 cm⁻¹, 3.0 km/s, 3.6 ps, 4.5%; branch 3 at q = (0, 0, 1/5), ×2, 23 cm⁻¹, 3.7 km/s, 5.4 ps, 4.3%; branch 2 at q = (1/7, 1/7, 0), ×4, 15 cm⁻¹, 1.6 km/s, 13 ps, 4.0%; branch 2 at q = (0, 0, 1/5), ×2, 7 cm⁻¹, 1.3 km/s, 25 ps, 2.6%; branch 2 at q = (1/7, 0, 0), ×4, 13 cm⁻¹, 2.0 km/s, 4.5 ps, 2.4%; branch 2 at q = (1/7, 0, 1/5), ×8, 16 cm⁻¹, 1.7 km/s, 3.4 ps, 2.3%; branch 1 at q = (1/7, 0, 0), ×4, 7 cm⁻¹, 1.1 km/s, 11 ps, 1.8%. The modes nearest Γ also stand for the longer waves that the mesh misses, so their shares, and those of the lowest frequencies, depend on the mesh. The four-phonon rates are sampled at random, so the lifetime and share of a mode that is scattered mostly that way can be far off.", "It would be 9% higher without four-phonon scattering, the same with one isotope of each element, and the same by relaxation times, which treat every collision as resisting the flow. Tunnelling between modes gives 75% of it, or 0.53 W/(m K), which is left out of the shares of the heat above. Our own correction for the longest sound waves, which phono3py's mesh samples poorly, gives 3% of the conductivity. In grains of 100 nm, whose walls scatter every phonon, it is 0.70 W/(m K), or 99% as much. That includes 0.53 W/(m K) of tunnelling, which was calculated again with the walls' scattering added to the modes' widths. Of the heat in those grains, tunnelling aside, half is carried below 33 cm⁻¹ and nine tenths below 443, and the lowest three branches carry 65%. With tunnelling, the conductivity within such a grain is 0.67 W/(m K) along a, 0.67 along b and 0.76 along c. Tunnelling isn't calculated again for the mean values without four-phonon scattering and with one isotope of each element, but is held at 0.53 W/(m K).", "By the fitted force constants, the lowest optical mode at Γ is 55 cm⁻¹, with 83% of its kinetic energy on Bi; and the lowest mode of the waves that double the cell, at q = (1/2, 1/2, 0), is 27 cm⁻¹, moving the atoms mostly along c, with 75% of its kinetic energy on Bi, 14% on O and 11% on Sr. Under 40 cm⁻¹ the fit can be off by tens of cm⁻¹, and can hide a weak instability. A mode can be low because its atoms are heavy, so these shares needn't show which atom is held most loosely.", "At 600 K its phonons are strongly damped. Heat then also shifts their frequencies, which is left out, and can change the value by a third or more.", "A separate calculation of its harmonic spectrum, by frozen waves, found no imaginary mode at its own wavevectors.", "The remaining notes are on the crystal's structure and ground state.", "The crystal's relaxation moved far from the starting structure.", "The crystal lies 113 meV per atom above another structure of this formula, one from the Materials Project in space group C2/m.", "Without spin–orbit coupling, a wide gap in r²SCAN of an oxide of Bi is typically within about 10% of the measured edge of absorption."]}, "run_times": {"this_property": ["Drawing of randomly displaced supercells: 2 s on 4 vCPUs (AMD EPYC).", "r²SCAN single point, 30 runs: from 8 s (70 atoms, 4 k-points) to 24 s (70 atoms, 9 k-points) on 16 vCPUs, summing to 5.9 min.", "r²SCAN single point, 74 runs: from 14 s (42 atoms, 4 k-points) to 28 s (56 atoms, 4 k-points) on 4 vCPUs (AMD EPYC), summing to 25 min.", "r²SCAN DFPT permittivity and Born charges with their ground state (14 atoms, 4×4×4 k-mesh, further k-points of its own for the field's response): 18 s on 16 vCPUs (AMD EPYC).", "phono3py and FourPhonon, phonon Boltzmann transport with three-phonon scattering and randomly sampled four-phonon processes, after a fit of force constants to given forces (14 atoms, 490 three-phonon q-points): 5.6 min on 16 vCPUs (AMD EPYC).", "Together these used 4.8 vCPU-hours."]}}